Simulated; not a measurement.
{"formula": "Mg6Pd5Pt", "space_group": "Cmmm", "property": "electric field gradients and quadrupole couplings", "method": {"name": "r²SCAN", "program": "our DFT code", "known_error": "These runs use's own PAW data, which differ from the ground state's."}, "notes": ["The gradients are for atoms at rest. Vzz is the tensor's principal value of largest size. A coupling is the size of eQVzz/h, for the isotope's tabulated quadrupole moment Q (Stone, IAEA, INDC(NDS)-0833, 2021). A site's number counts its element's sites in the structure's order.", "Spin–orbit coupling is left out, which can move the gradients at and beside Pt. In our tests it moved some heavy elements' by next to nothing, and Bi's in Bi₂Se₃ by over half.", "We haven't compared a gradient at Pt with measurement, so the known error doesn't cover it."], "caution": "Some of these results are doubtful; see the notes after them.", "structure": {"cell": {"a": 4.529, "b": 13.593, "c": 6.098}, "sites": [["Mg", "4k", 0, 0, 0.2517], ["Mg", "8n", 0, 0.3344, 0.2512], ["Pd", "2b", 0.5, 0, 0], ["Pd", "4i", 0, 0.1681, 0], ["Pd", "4j", 0, 0.168, 0.5], ["Pt", "2c", 0.5, 0, 0.5]], "relaxed_in": "r²SCAN", "starting_structure": "a calculated one from the Alexandria database"}, "values": {"sites": {"Mg1": {"Vzz_1e21_V_per_m2": -0.53, "asymmetry": 0.12, "isotope": "25Mg", "quadrupole_coupling_size_MHz": 2.54, "highest_NQR_line_MHz": 0.759}, "Mg2": {"Vzz_1e21_V_per_m2": -0.4, "asymmetry": 0.82, "isotope": "25Mg", "quadrupole_coupling_size_MHz": 1.94, "highest_NQR_line_MHz": 0.53}, "Pd1": {"Vzz_1e21_V_per_m2": -2.96, "asymmetry": 0.22, "isotope": "105Pd", "quadrupole_coupling_size_MHz": 47.2, "highest_NQR_line_MHz": 14.0}, "Pd2": {"Vzz_1e21_V_per_m2": -0.89, "asymmetry": 0.29, "isotope": "105Pd", "quadrupole_coupling_size_MHz": 14.2, "highest_NQR_line_MHz": 4.19}, "Pd3": {"Vzz_1e21_V_per_m2": -0.59, "asymmetry": 0.32, "isotope": "105Pd", "quadrupole_coupling_size_MHz": 9.36, "highest_NQR_line_MHz": 2.75}, "Pt": {"Vzz_1e21_V_per_m2": -5.96, "asymmetry": 0.11, "Vzz_axis": "along c"}}}, "ground_state": {"method": "r²SCAN", "program": "our DFT code", "energy_above_hull_meV_per_atom": 0, "magnetic_order": "none"}, "notes_on_the_results": {"notes": ["By Löwdin's projections in our DFT code, Pt's d orbitals hold 9.45 electrons, and dxy + dx²−y² − (dxz + dyz)/2 − dz² is +0.03, with z along the axis of Vzz. These counts move charge from anions to cations, so they compare only between sites with like neighbours, and to about 0.03 electron. A positive imbalance makes Vzz more positive, but uneven p orbitals, which aren't counted, often outweigh it.", "The gradient at Pd1, Pd2, Pd3 and Pt is what is left of large parts that cancel. In our repeats of gradients over 0.3 × 10²¹ V/m² that passed our other checks, our DFT code's and VASP's sizes differed by over a quarter at 3 of 36 sites of Pd.", "At Mg1, Mg2, Pd1, Pd2 and Pd3, a coarser mesh of k-points may change the gradient by up to a quarter, or by 0.04 × 10²¹ V/m² where it is small.", "Where the asymmetry is near 1, Vzz's sign and axis say little."]}, "run_times": {"this_property": ["Our DFT code, r²SCAN single point with electric field gradients (12 atoms, 1,050 k-points): 2.3 min on 4 vCPUs (Intel Xeon).", "Our DFT code, r²SCAN single point with electric field gradients on a coarser k-mesh as a check (12 atoms, 480 k-points): 65 s on 4 vCPUs (Intel Xeon).", "Our DFT code, r²SCAN single point (12 atoms, 480 k-points): 17 s on 16 vCPUs (AMD EPYC).", "Together these used 18 vCPU-minutes."]}}